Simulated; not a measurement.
{"formula": "NbB", "space_group": "Cmcm", "property": "relaxed structure and ground state", "method": {"name": "RPBE", "program": "dft", "in_general": "The crystal is relaxed with density functional theory in a plane-wave PAW code, using RPBE, a GGA functional, with spin. DFT starts from a learned potential's guess (PET-MAD or PET-OMat) where that lies near the starting structure, and from the starting structure too where the guess goes far. A few collinear magnetic orders are tried wherever a moment survives, and the relaxation keeps the starting symmetry unless such an order lowers it. All this is at 0 K, for perfectly ordered crystals, without zero-point energy, spin–orbit coupling, a Hubbard U or long-range dispersion forces."}, "values": {"volume_Å3_per_atom": 11.63, "density_g_per_cm3": 7.41, "formation_energy_eV_per_atom": -0.793, "band_gap_eV": 0.0, "magnetic_order": "none"}, "structure": {"cell": {"a": 3.319, "b": 8.797, "c": 3.186}, "sites": [["Nb", "4c", 0, 0.1451, 0.25], ["B", "4c", 0, 0.4417, 0.25]], "relaxed_in": "RPBE", "starting_structure": "a measured one from the Crystallography Open Database", "before_relaxation": {"space_group": "Cmcm", "cell": {"a": 3.298, "b": 8.724, "c": 3.166}, "sites": [["Nb", "4c", 0, 0.146, 0.25], ["B", "4c", 0, 0.444, 0.25]]}}, "measured": ["Measured at an unlisted temperature: a = 3.298 Å, b = 8.724 Å and c = 3.166 Å (Acta Chemica Scandinavica, 1950; COD 1511254). The relaxed volume is 2.1% larger. In the measured cell, the relaxed fractional coordinates put every atom within 0.02 Å of its measured place."], "notes_on_the_results": {"notes": ["Relaxed NbB: space group Cmcm, 4 atoms in the primitive cell, 11.63 Å³ per atom, 7.41 g/cm³", "Neighbours: Nb has 7 B (4 at 2.42, 2 at 2.44 and 1 at 2.61 Å) and 10 Nb at 2.95 to 3.32 Å. B has 2 B at 1.89 Å (114° apart) and 7 Nb (4 at 2.42, 2 at 2.44 and 1 at 2.61 Å).", "Formation energy: −0.793 eV per atom, from bcc Nb (space group Im-3m) and α-rhombohedral B (space group R-3m).", "Magnetism: no moments. No lower state came from starting with parallel spins.", "Band gap (RPBE): none, so it is a metal. Its electrons could fill whole bands, but these overlap the next by at least 1.77 eV. The density of states at the Fermi level, averaged over about 0.1 eV, is 0.25 per eV per atom."]}, "run_times": {"this_calculation": ["RPBE single point, 4 runs (4 atoms): from 2 s (200 k-points, spin-polarised) to 5 s (672 k-points, spin-polarised, light settings) on 4 vCPUs, summing to 13 s.", "RPBE relaxation (4 atoms, 864 k-points, 7 steps): 10 s on 4 vCPUs (AMD EPYC).", "RPBE relaxation (4 atoms, 4,500 k-points, 6 steps): 18 s on 16 vCPUs (Intel Xeon).", "RPBE single point with band energies (4 atoms, 864 k-points, bands at 704 k-points): 9 s on 4 vCPUs (Intel Xeon).", "Together these used 6.9 vCPU-minutes."]}}